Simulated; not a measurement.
{"formula": "Ca2Ni4SiP3", "space_group": "P4mm", "property": "plasma frequency and Fermi velocity", "method": {"name": "r²SCAN", "program": "The DFT code and BoltzTraP2 26.3.1", "known_error": "In our tests on 28 metals, its plasma frequencies missed the measured ones by 13% in the median and were mostly too high, most of all in the magnets Fe and FeSn, at 1.7 and 2.6 times the measured."}, "notes": ["BoltzTraP2 interpolated the bands from 147 irreducible k-points. The sums over the Fermi surface are at 300 K, without spin–orbit coupling. The plasma frequency is Drude's, unscreened. All electrons are taken to have one mean free path λ, which isn't calculated. Correlations that make electrons heavier are left out."], "values": {"plasma_frequency_eV": 4.18, "rms_fermi_velocity_1e5_m_per_s": 4.31, "resistivity_times_mean_free_path_1e-16_ohm_m2": 12.7, "lowest_plasma_frequency_eV": 3.99, "highest_plasma_frequency_eV": 4.53, "resistivity_times_mean_free_path_along_best_axis_1e-16_ohm_m2": 11.0, "resistivity_times_mean_free_path_along_worst_axis_1e-16_ohm_m2": 13.7}, "structure": {"cell": {"a": 3.902, "c": 9.403}, "sites": [["Ca", "1a", 0, 0, 0], ["Ca", "1b", 0.5, 0.5, 0.4946], ["Ni", "2c", 0.5, 0, 0.2457], ["Ni", "2c", 0.5, 0, 0.7532], ["Si", "1a", 0, 0, 0.6252], ["P", "1a", 0, 0, 0.373], ["P", "1b", 0.5, 0.5, 0.1239], ["P", "1b", 0.5, 0.5, 0.8737]], "relaxed_in": "r²SCAN", "starting_structure": "a calculated one, made by putting other elements into a structure from the Materials Project or the Crystallography Open Database and relaxing it with the learned potential PET-OMat"}, "ground_state": {"method": "r²SCAN", "program": "dft", "energy_above_hull_meV_per_atom": 12, "magnetic_order": "none"}, "notes_on_the_results": {"notes": ["The plasma frequency is 3.99 eV in the ab plane and 4.53 along c, with a root mean square of 4.18. On their own k-mesh, these sums have 0.51 states per eV and atom at the Fermi level.", "The resistivity times λ is 13.7 × 10⁻¹⁶ Ω m² in the ab plane and 11.0 along c, with a harmonic mean of 12.7."]}, "run_times": {"this_property": ["r²SCAN single point with band energies (10 atoms, 294 k-points, bands at 60 k-points): 24 s on 4 vCPUs (AMD EPYC).", "r²SCAN single point with band energies, 2 runs (10 atoms, 294 k-points): 13 s (bands at 147 k-points) and 20 s (bands at 320 k-points) on 16 vCPUs (AMD EPYC).", "BoltzTraP2, band interpolation and Boltzmann transport, 2 runs (10 atoms, 6 bands): 5 s (60 irreducible k-points) and 5 s (147 irreducible k-points) on 4 vCPUs (AMD EPYC).", "Together these used 11 vCPU-minutes."]}}